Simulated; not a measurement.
{"film": "hydrogenated amorphous silicon, with 10% H", "gas": "CO", "method": "Plane-wave PAW DFT in VASP 6.6.1, at Γ, in fixed periodic cells with one neutral molecule or atom of the gas. The learned potential PET-MAD-S 1.6, with D3, proposed the sites and paths, and chose the optimiser's steps. Any structure here was then relaxed on r²SCAN+rVV10's own forces, with a cutoff of 400 eV and VASP's standard PAW datasets for most non-metals. Those settings also gave the vibrations, and leave multiple bonds such as N₂'s about 1% too long. Energies are single points at those structures, with more accurate datasets and a cutoff of 600 eV, in r²SCAN+rVV10, rev-vdW-DF2, PBE0-D3(BJ) and r²SCAN. The last lacks long-range dispersion, and any of them may prefer another site or path than the first's. Spin is assumed to be absent. Energies have no zero-point or thermal term, unless they say so.", "cells": "The film is modelled by 6 periodic cells, with no surface, which were chosen from 20 for a low energy, a wide gap and few dangling bonds. First learned NEP potentials quenched them from the melt at a median of about 20 K/ps and a chosen density, with springs against gas molecules, and the learned PET-MAD-S 1.6 annealed those. r²SCAN, in an earlier build of our DFT code, then aged each by keeping whichever of over 100 local disturbances lowered it, and r²SCAN+rVV10 relaxed it to zero stress. This case tried 5 of them, with their atoms relaxed again in VASP.", "check_against_measurements": "This case has no verdict of its own. r²SCAN+rVV10's medians, with zero-point energy, were compared with measurements by marks that were set beforehand. For He, Ne, H₂, O₂, Ar and N₂ in plain, melt-quenched amorphous SiO₂ they're 0.07 eV from silica glass's heats of solution on average, and five bind too strongly. That passes the mark of 0.1 eV, but is 64% of their mean size, so it shows little more than that they're small. SiO₂ of ordinary density that was built by bond switching does the same.", "known_errors": "These are in r²SCAN+rVV10, with percentages of the values' mean size. A case's cells scatter by 0.12 eV (33%) on average, as a standard deviation, so a median of five is itself rough. In cells of 22 films, nearly all of light elements, eight k-points, relaxing at the final settings, or single points in a second code (our DFT code) each moved the value by at most 0.006 eV (under 2%) on average, as did eight copies of the cell with one molecule, in the learned potential. A harder search from another seed found a site more than 0.05 eV lower in 1 of 30 cells, by 0.38 eV (57% of that one).", "film_alone": {"atoms_in_a_cell": {"H": 12, "Si": 108}, "density_g_per_cm3": 2.16, "median_gap_at_Γ_eV": {"r²SCAN+rVV10": 1.17, "rev-vdW-DF2": 1.01, "PBE0-D3(BJ)": 2.23, "r²SCAN": 1.18}}, "definitions": "A cell's energy of solution is that of moving one molecule or atom from the vacuum to the lowest site found in that cell, and is negative where it binds. The gas has to stay whole, with no new covalent bond, though it may bind to a metal's ion, and H₂O, NH₃, HF and H₂ to any cation. The potential relaxed it from dozens of starts in each cell, and r²SCAN+rVV10 from the lowest few of those. A real film also has rare sites that cells so small lack, which could hold the first of a gas more tightly. The gas's vibrations are harmonic, with the film held. One whose force constant is negative or under 0.05 eV/Å² is listed as soft, and is raised to that wherever it's used. The film's strain energy is that of its atoms as they stand, with the gas taken away, minus the relaxed film's. Two of the film's atoms count as bonded up to 0.33 Å beyond their covalent radii's sum, but not a metal to a metal, Si or Ge, nor two cations that only share an edge. A bond is listed as broken or made only if their distance also changes by more than 0.5 Å.", "cells_with_a_value": 5, "doubts": ["Some of these results are doubtful; see the notes after them."], "free_gas_in_r²SCAN+rVV10": {"bonds_Å": [1.135], "wavenumbers_per_cm": [2190]}, "median_energy_of_solution_eV": {"r²SCAN+rVV10": -0.03, "rev-vdW-DF2": 0.0, "PBE0-D3(BJ)": -0.09, "r²SCAN": 0.22}, "methods_with_dispersion_agree": {"on_the_sign": true, "spread_eV": 0.09}, "r²SCAN+rVV10's_median_with_the_gas's_zero-point_energy_eV": 0.0, "by_cell": {"cell 1": {"energy_above_the_free_gas_eV": {"r²SCAN+rVV10": -0.03, "rev-vdW-DF2": 0.0, "PBE0-D3(BJ)": -0.09, "r²SCAN": 0.22}, "r²SCAN+rVV10": {"zero-point_energy_above_the_free_gas's_eV": 0.03, "gas's_wavenumbers_per_cm": [60, 90, 110, 160, 170, 2100], "gas's_bonds_Å": [1.143], "nearest_contacts_Å": "C···H 2.35, O···H 2.45, O···H 2.75, C···H 2.81, C···H 2.94, O···Si 3.03", "gas's_Bader_charge": -0.09, "from_its_centre_to_the_untouched_film's_nearest_atom_Å": 2.34, "film's_largest_move_Å": "Si 0.16", "film's_strain_energy_eV": 0.06, "film's_bonds_changed": "none", "gas's_atoms_from_its_centre_Å": "O -0.19 0.45 0.07; C 0.25 -0.60 -0.10", "film's_atoms_within_4_Å_of_that_centre": "H -2.16 -0.35 -1.14; H 0.11 -0.75 -2.43; H -2.27 -0.88 1.28; Si 2.35 1.06 1.61; H -0.38 -2.74 1.61; H 1.58 -3.16 -0.64; H 2.79 0.67 -2.18; Si 0.84 1.20 3.41; Si 3.28 -1.03 1.45; Si -0.66 -0.41 -3.66; Si 2.49 2.80 -0.02; Si -3.62 -0.06 -1.03; Si -2.64 -0.66 2.71; Si -1.65 3.27 -1.45; Si -0.63 -0.57 3.88; Si -2.27 3.15 0.87; Si 0.16 -2.62 3.00"}}, "cell 2": {"energy_above_the_free_gas_eV": {"r²SCAN+rVV10": 0.22, "rev-vdW-DF2": 0.14, "PBE0-D3(BJ)": 0.15, "r²SCAN": 0.5}, "r²SCAN+rVV10": {"zero-point_energy_above_the_free_gas's_eV": 0.04, "gas's_wavenumbers_per_cm": [80, 120, 170, 190, 270, 1980], "gas's_bonds_Å": [1.155], "nearest_contacts_Å": "C···Si 2.62, O···Si 2.77, C···Si 2.98, C···Si 3.12, C···Si 3.17, O···Si 3.25", "gas's_Bader_charge": -0.26, "from_its_centre_to_the_untouched_film's_nearest_atom_Å": 2.88, "film's_largest_move_Å": "Si 0.11", "film's_strain_energy_eV": 0.06, "film's_bonds_changed": "none", "gas's_atoms_from_its_centre_Å": "O 0.16 -0.30 -0.36; C -0.21 0.40 0.48", "film's_atoms_within_4_Å_of_that_centre": "Si -1.28 2.64 -0.34; Si 0.18 -2.96 0.41; Si -2.44 0.96 -1.62; Si 1.08 2.95 -0.35; Si 2.76 1.51 0.45; Si -0.95 -2.35 2.37; Si -0.67 1.02 -3.25; Si 2.51 -2.44 0.29; Si -1.63 -2.96 -1.17; Si -3.24 -1.21 -0.92; Si 2.24 0.88 2.66; Si 3.55 -0.50 -0.63; Si -2.56 -0.58 2.69"}}, "cell 3": {"energy_above_the_free_gas_eV": {"r²SCAN+rVV10": -0.34, "rev-vdW-DF2": -0.35, "PBE0-D3(BJ)": -0.36, "r²SCAN": -0.07}, "r²SCAN+rVV10": {"zero-point_energy_above_the_free_gas's_eV": 0.03, "gas's_wavenumbers_per_cm": [70, 80, 90, 110, 140, 2130], "gas's_bonds_Å": [1.14], "nearest_contacts_Å": "O···H 2.65, O···H 2.65, O···H 2.90, O···H 3.06, C···Si 3.06, C···H 3.12", "gas's_Bader_charge": -0.08, "from_its_centre_to_the_untouched_film's_nearest_atom_Å": 2.63, "film's_largest_move_Å": "H 0.07", "film's_strain_energy_eV": 0.01, "film's_bonds_changed": "none", "gas's_atoms_from_its_centre_Å": "O -0.46 -0.05 -0.17; C 0.61 0.06 0.22", "film's_atoms_within_4_Å_of_that_centre": "H -0.54 -2.48 0.88; H -1.90 0.57 1.97; H -0.31 -1.61 -2.60; H -2.10 -2.22 -1.56; Si 2.80 1.34 -1.50; H 1.56 -2.27 2.07; H -2.86 -1.16 1.67; Si 1.02 2.40 -2.57; Si -1.28 2.88 -1.96; H -3.67 0.58 0.43; Si -0.62 -0.63 -3.67; Si 0.52 2.32 2.97; Si -1.79 1.63 3.00; Si -2.17 1.01 -3.12"}}, "cell 4": {"energy_above_the_free_gas_eV": {"r²SCAN+rVV10": 0.05, "rev-vdW-DF2": 0.05, "PBE0-D3(BJ)": -0.01, "r²SCAN": 0.3}, "r²SCAN+rVV10": {"zero-point_energy_above_the_free_gas's_eV": 0.04, "gas's_wavenumbers_per_cm": [90, 100, 170, 180, 190, 2100], "gas's_bonds_Å": [1.143], "nearest_contacts_Å": "C···H 2.39, C···H 2.44, O···H 2.51, O···H 2.79, C···H 2.93, C···Si 3.08", "gas's_Bader_charge": -0.11, "from_its_centre_to_the_untouched_film's_nearest_atom_Å": 2.21, "film's_largest_move_Å": "H 0.26", "film's_strain_energy_eV": 0.08, "film's_bonds_changed": "none", "gas's_atoms_from_its_centre_Å": "O 0.26 0.29 0.30; C -0.35 -0.39 -0.40", "film's_atoms_within_4_Å_of_that_centre": "H 1.00 1.10 -1.96; H -1.87 -1.17 1.27; H -1.92 1.01 -1.62; H 2.82 -0.23 1.28; Si -1.66 -0.71 2.68; Si 1.16 0.20 -3.14; Si 1.00 -2.12 -2.55; H -2.09 -2.72 -0.64; Si 1.32 -3.27 -0.32; Si 0.55 -1.26 3.34; Si 0.05 2.91 2.27; Si 2.49 -0.13 2.73; Si 0.85 3.70 0.06; Si -1.81 1.56 3.10; Si 0.56 -3.27 2.10"}}, "cell 5": {"energy_above_the_free_gas_eV": {"r²SCAN+rVV10": -0.23, "rev-vdW-DF2": -0.24, "PBE0-D3(BJ)": -0.29, "r²SCAN": 0.02}, "r²SCAN+rVV10": {"zero-point_energy_above_the_free_gas's_eV": 0.03, "gas's_wavenumbers_per_cm": [60, 80, 120, 120, 140, 2150], "gas's_bonds_Å": [1.138], "nearest_contacts_Å": "O···H 2.53, O···H 2.54, C···H 2.59, O···H 2.71, O···H 2.79, O···H 3.03", "gas's_Bader_charge": -0.07, "from_its_centre_to_the_untouched_film's_nearest_atom_Å": 2.5, "film's_largest_move_Å": "H 0.14", "film's_strain_energy_eV": 0.02, "film's_bonds_changed": "none", "gas's_atoms_from_its_centre_Å": "O -0.17 -0.06 0.45; C 0.22 0.08 -0.61", "film's_atoms_within_4_Å_of_that_centre": "H -2.09 -1.56 -0.21; H 0.32 2.61 0.53; H 2.63 0.51 0.25; H 0.37 -2.20 1.71; H -0.12 1.59 2.70; H 2.83 -1.26 0.88; H -2.59 2.07 0.84; H -1.92 -1.22 2.63; Si 0.35 3.68 -0.51; Si -3.34 -1.50 -1.02; Si -0.65 1.73 -3.33; Si 3.40 1.71 -0.17; Si 0.86 -1.85 -3.32; H 0.35 -0.10 3.90"}}}, "notes_on_the_results": {"doubts": ["The gas broke up or bonded to the film in 203 of the learned potential's 906 relaxations to a site. Those runs are left out. Many starts force it into tight places, so that share isn't a likelihood. Such a reaction could hold it more tightly, or carry it through in another form."]}, "run_times": ["r²SCAN+rVV10 relaxation and vibrations of the free gas, in VASP (2 atoms): 667 s on 16 vCPUs (AMD EPYC).", "single points in r²SCAN+rVV10, then rev-vdW-DF2, then r²SCAN, then PBE0-D3(BJ), in VASP, 13 runs (2 to 122 atoms): 187 to 3,192 s each on 16 vCPUs (AMD EPYC, Intel Xeon).", "r²SCAN+rVV10 relaxation of the film alone, in VASP, 6 runs (120 atoms): 241 to 505 s each on 16 vCPUs (AMD EPYC, Intel Xeon).", "the search for sites and paths with the learned potential PET-MAD-S 1.6, 5 runs (122 atoms): 827 to 9,000 s each on 16 vCPUs (AMD EPYC).", "r²SCAN+rVV10 relaxation of the gas at a site, in VASP, 13 runs (122 atoms): 306 to 1,183 s each on 16 vCPUs (AMD EPYC, Intel Xeon).", "single points in r²SCAN+rVV10, in VASP, 7 runs (120 atoms): 288 to 727 s each on 16 vCPUs (AMD EPYC, Intel Xeon).", "r²SCAN+rVV10 vibrations of the gas in the held film, in VASP, 7 runs (122 atoms): 924 to 2,161 s each on 16 vCPUs (AMD EPYC, Intel Xeon).", "r²SCAN+rVV10 search for the saddle at a top, in VASP, 15 runs (122 atoms): 548 to 4,930 s each on 16 vCPUs (AMD EPYC, Intel Xeon).", "r²SCAN+rVV10 relaxations from both sides of the highest top, in VASP, 2 runs (122 atoms): 1,886 to 2,829 s each on 16 vCPUs (Intel Xeon)."]}